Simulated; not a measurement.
{"step": "Rh(acac)* + H* → Rh* + Hacac*", "abbreviations": {"Hacac": "acetylacetone (enol), C5H8O2", "acac": "acetylacetonate, C5H7O2"}, "face": "Rh(100)", "about": "Part of a network of reactions for the thermal atomic layer deposition of Rh on itself. The slab was cut from the crystal at rev-vdW-DF2's lattice (a = 3.811 Å), and is 7.6 Å thick, with its lowest 60% of atoms held. In rev-vdW-DF2 its surface energy is 14% above that of the lowest face that was tried, (111). In rev-vdW-DF2's tests of this slab with Cl, CO and an adatom, a finer k-mesh than the energies' moved an energy of adsorption by up to 0.01 eV (0.6%), a wider cell (where the site was the same) by 0.007 eV (0.4%), and more held layers by 0.02 eV (1.1%), where the percentages are of those energies' mean size.", "method": "Plane-wave PAW DFT in our DFT code. rev-vdW-DF2 made the structures and vibrations, from starts that learned potentials proposed, and r²SCAN+rVV10, optB88-vdW and RPBE are single points on those structures. optB88-vdW is close kin to rev-vdW-DF2, so their agreement shows little, and RPBE has no dispersion, so it binds large fragments too weakly. A star marks what is adsorbed. Each fragment is alone in its cell on a clean face, where a film that grows is crowded and rough. Energies are electronic, with no zero-point energy unless they say so. The slab is Rh80, with its lowest 48 atoms held, in a cell of 1.16 nm² by 25 Å, with a dipole correction. Its k-mesh is 2×2 shifted for structures and 3×3 for energies, which are extrapolated from a Gaussian smearing of 0.2 eV. Each energy had a search for lower electronic states. rev-vdW-DF2's also tested for a magnet, and the other methods have spin only where it found one. Wavenumbers are with the slab held still, so by the reduced mass the stretch of a bond to one of its atoms is too low, by up to about half where that atom is much the lighter. Reactants and products are each at their lowest found, and apart, from runs that aren't among those timed here. Atoms count as bonded within 1.22 times the sum of their covalent radii plus 0.1 Å, and hollows of different stacking aren't told apart.", "search": "The learned potential PET-MAD began 32 scans, and refined the lowest, which it also tried at 24 other places. Another learned potential climbed from 32 copies of the lowest tops. DFT tried 4 of the lowest paths, and a lower one may exist. Moves between sites and conformers are taken to be faster than the step. One calculator jumped between all these structures, which is the likely cause of any warning on its trajectory's energy.", "known_errors": ["Against 15 barriers of small molecules on Ru, Rh, Ir and NiAl, derived from measurements (three are those of functionals that match molecular beams, one of them RPBE), the mean absolute error was 0.41 eV (46% of the mean size) in rev-vdW-DF2, 0.50 (55%) in r²SCAN+rVV10, 0.35 (39%) in optB88-vdW and 0.16 (18%) in RPBE. On average rev-vdW-DF2 put the 7 from the gas 0.56 eV (77%) too low, the 5 splittings on the surface 0.29 eV (31%) too low and the 3 recombinations 0.28 eV (22%) too high. In rev-vdW-DF2, 29 differences between them of over 0.2 eV (0.87 on average) were 58% off, and 86% had the right sign. So rev-vdW-DF2 missed our pass mark (0.2 eV and 25%, with differences under 50% off and 85% right in sign). RPBE met it. Trends between faces are barely tested. No measured case had a halogen, a precursor or a large ligand, or was on Mo or a silicide.", "In all 26 whole reactions that were checked against tabulated enthalpies (of metal halides, carbonyls and RuO₄), all four methods put the way from the gaseous precursor to the film too far uphill, by a mean 1.6 to 1.9 eV a molecule (47% to 57% of the mean size). Their spread doesn't show this error, and how it's shared among the steps is unknown.", "A random 162 steps were searched again on PET-MAD alone, about three times as hard and from another seed. In rev-vdW-DF2 its top was over 0.1 eV lower (about 14% of a typical barrier) in 24, and that much higher in 11. Only 10 of the lower ones were converged saddles that lead to the products, and those were at most 0.5 eV lower.", "As a test of the program alone, VASP made r²SCAN+rVV10 single points on the same structures for 1099 steps of smaller fragments without spin. Its barriers differed from our DFT code's by a mean 0.004 eV (0.6% of their mean size), and by at most 0.03."], "outcome": "The top is a saddle that was converged on DFT's forces, with a negative curvature along its mode. DFT relaxations from its two sides gave the structures before and after it. Those could stop at 0.05 eV/Å, so either may be a shelf and no true minimum.", "top_above_the_reactants_eV": {"rev-vdW-DF2": 1.16, "r²SCAN+rVV10": 1.32, "optB88-vdW": 1.13, "RPBE": 1.1, "range": "0.22 eV, 19% of their mean size (0.19 eV without RPBE)"}, "reaction_energy_eV": {"rev-vdW-DF2": 0.06, "r²SCAN+rVV10": 0.17, "optB88-vdW": 0.05, "RPBE": -0.04, "range": "0.21 eV, of values near zero (0.12 eV without RPBE)", "signs": "differ, but only by RPBE's"}, "rates": {"about": "By transition-state theory, at kT/h over the highest in free energy of the top and the two sides, with no tunnelling, diffusion or count of equivalent paths. Where two fragments meet, a constant is per site, and is to be multiplied by both coverages. The adsorbate's atoms vibrate harmonically on a rigid slab, with imaginary modes and those under 50 cm⁻¹ raised to that, which understates the entropy of what is loosely bound.", "°C": [200, 300, 400], "forward": {"rev-vdW-DF2_zero_point_change_to_the_top_eV": -0.03, "rev-vdW-DF2_prefactor_over_the_top_at_300_°C_per_s": "1.3e+13", "log10_rate_constant_per_s": {"rev-vdW-DF2": [1.0, 3.2, 4.7], "r²SCAN+rVV10": [-0.6, 1.8, 3.5], "optB88-vdW": [1.4, 3.5, 4.9], "RPBE": [1.7, 3.7, 5.1], "range": [2.3, 1.9, 1.6], "range_without_RPBE": [2.0, 1.7, 1.4]}}, "backward": {"rev-vdW-DF2_zero_point_change_to_the_top_eV": -0.19, "rev-vdW-DF2_prefactor_over_the_top_at_300_°C_per_s": "3.2e+13", "log10_rate_constant_per_s": {"rev-vdW-DF2": [3.7, 5.5, 6.8], "r²SCAN+rVV10": [3.2, 5.1, 6.4], "optB88-vdW": [3.9, 5.7, 6.9], "RPBE": [3.2, 5.1, 6.5], "range": [0.7, 0.6, 0.5], "range_without_RPBE": [0.7, 0.6, 0.5]}}}, "in_rev-vdW-DF2": {"apart": {"Rh(acac)*": "Rh to 4 Rh; C to 1 Rh (×3); O to 1 Rh", "H*": "H to 2 Rh", "Rh*": "Rh to 4 Rh", "Hacac*": "C to 1 Rh (×2); O to 1 Rh (×2); C to 2 Rh"}, "along_the_path": {"before": {"eV_against_the_top_on_the_structures_mesh": -0.98, "parting_Rh1–O7_Å": 1.95, "forming_O7–H16_Å": 5.31, "bonded": "Rh to 4 Rh; C to 1 Rh (×3); O to 1 Rh; H to 2 Rh"}, "top": {"eV_against_the_top_on_the_structures_mesh": 0.0, "parting_Rh1–O7_Å": 2.61, "forming_O7–H16_Å": 1.39, "bonded": "Rh to 4 Rh; C to 1 Rh (×2); O to 2 Rh; H to 1 Rh"}, "after": {"eV_against_the_top_on_the_structures_mesh": -0.63, "parting_Rh1–O7_Å": 3.38, "forming_O7–H16_Å": 0.99, "bonded": "Rh to 4 Rh; C to 1 Rh (×2); C to 2 Rh; O to 2 Rh"}}, "at_the_top": {"bonds_to_the_slab_Å": {"Rh1–Rh(s)": [2.49, 2.49, 2.6, 2.61], "C8–Rh(s)": [2.15], "C10–Rh(s)": [2.26], "O15–Rh(s)": [2.1, 2.14], "H16–Rh(s)": [1.79]}, "own_bonds_Å": {"C2–C6": 1.51, "C6–O7": 1.29, "C6–C8": 1.45, "C8–C10": 1.48, "C10–C11": 1.52, "C10–O15": 1.37}, "bader_charge_e": -0.45, "bader_charges_e": {"Rh1": 0.06, "C2": 0.01, "C6": 0.72, "O7": -1.06, "C8": -0.11, "C10": 0.49, "C11": 0.02, "O15": -0.97}, "work_function_eV": {"clean": 5.37, "with_it": 4.56}, "d_band_centre_of_the_bonded_atoms_when_clean_eV": -1.69, "largest_move_of_a_slab_atom_Å": 0.14, "wavenumbers_cm-1": "997i 73 87 97 118 125 142 147 173 179 214 217 260 273 321 390 438 479 519 564 628 653 797 824 874 896 959 977 985 996 1080 1160 1212 1336 1338 1369 1397 1409 1411 1413 1435 2898 2916 2976 2983 3011 3018 3020", "structure_Å": "Rh1 0.00 0.00 1.69; C2 -2.12 -2.34 3.29; H3 -3.11 -2.70 2.96; H4 -2.07 -1.25 3.11; H5 -2.03 -2.51 4.37; C6 -0.99 -3.05 2.59; O7 0.15 -2.44 2.61; C8 -1.26 -4.39 2.11; H9 -2.26 -4.72 2.44; C10 -0.36 -5.55 1.93; C11 -0.51 -6.66 2.97; H12 -1.56 -6.97 3.06; H13 0.10 -7.53 2.69; H14 -0.17 -6.27 3.94; O15 0.95 -5.30 1.62; H16 0.89 -2.75 1.47; Rh(s) -1.41 -1.16 0.00; Rh(s) -1.34 1.52 0.06; Rh(s) 1.41 -1.20 0.02; Rh(s) 1.35 1.49 0.06; Rh(s) -1.42 -3.83 0.04; Rh(s) -1.29 -6.50 0.10; Rh(s) 1.40 -6.62 0.05; Rh(s) 1.36 -3.82 0.12"}}, "run_times": ["a search for a fragment's poses with the learned potential PET-MAD (95 atoms): 1,344 s on 16 vCPUs (Intel Xeon).", "a search for a step's saddles with the learned potential PET-MAD (96 atoms): 3,764 s on 16 vCPUs (AMD EPYC).", "rev-vdW-DF2 search for a saddle and its ends in our DFT code, with the learned potential PET-MAD choosing the steps, 2 runs (96 atoms): 1,345 to 2,442 s each on 16 vCPUs (Intel Xeon).", "rev-vdW-DF2 relaxation of a slab in our DFT code (80 atoms): 67 s on 16 vCPUs (Intel Xeon).", "rev-vdW-DF2 single point on a slab in our DFT code, with a search for lower electronic states, 3 runs (80 to 96 atoms): 36 to 509 s each on 16 vCPUs (AMD EPYC).", "r²SCAN+rVV10 single point on a slab in our DFT code, with a search for lower electronic states, 2 runs (80 to 96 atoms): 157 to 228 s each on 16 vCPUs (AMD EPYC).", "optB88-vdW single point on a slab in our DFT code, with a search for lower electronic states, 2 runs (80 to 96 atoms): 129 to 147 s each on 16 vCPUs (Intel Xeon).", "RPBE single point on a slab in our DFT code, with a search for lower electronic states, 2 runs (80 to 96 atoms): 73 to 153 s each on 16 vCPUs (Intel Xeon).", "searches for saddles and their ends with a learned potential, and not DFT (96 atoms): 20 s on one shared H100.", "rev-vdW-DF2 force constants of an adsorbate by finite differences in our DFT code, 3 runs (96 atoms): 674 to 3,039 s each on 16 vCPUs (AMD EPYC, Intel Xeon)."]}